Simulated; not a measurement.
{"formula": "Ca3Rh2Ge3O12", "space_group": "Ia-3d", "property": "lattice thermal conductivity", "of": {"temperature_K": 600}, "method": {"name": "the phonons' Boltzmann equation with three-phonon, four-phonon and isotope scattering, and wave-like tunnelling between branches, on forces from r²SCAN", "program": "The DFT code, phono3py 4.13 and FourPhonon 1.3, with our own scripts for the force constants and the isotopes' scattering", "known_error": "In our test of r²SCAN near 300 K on 44 crystals that are bonded in three dimensions, it lay typically 13% above single crystals' measured values and 50% above polycrystals', and one in ten was off by a factor of 2. Our tests used an earlier version of our scripts."}, "notes": ["The crystal is taken as perfectly ordered, and any mixing of its elements on one kind of site, as in a solid solution, would usually lower the conductivity, and greatly if their masses differ widely.", "The conductivity is a mean over directions, for the perfect lattice as it is at 0 K, whether or not that survives to this temperature.", "The force constants were fitted to the forces in 18 randomly displaced supercells, with Born charges found by perturbation theory with r²SCAN.", "The strongest bonds set the cubic forces' share, which says little of a loosely held atom.", "The carriers' medians are weighted by the heat that each mode carries, and that of the free path needn't be the product of the other two. These medians follow whichever modes still carry the heat, so more scattering can raise them.", "Branches are counted from the lowest at each wavevector.", "The phonons' mesh has 125 wavevectors, and a listed mode's share of the heat is that of all its equivalent wavevectors together. The modes nearest Γ also stand for the longer waves that the mesh misses, so their shares, and those of the lowest frequencies, depend on the mesh.", "Tunnelling between branches is in the conductivity, and is left out of the shares of the heat and of the medians.", "Wavevectors q are in the reciprocal axes of the conventional cell.", "The remaining notes are on the crystal's structure and ground state.", "In our tests on compounds of Rh, Ir, Pd, Pt or Au with oxygen or a halogen, the gap in r²SCAN was typically 30 to 50% narrower than HSE06's, which may itself be too wide."], "values": {"conductivity_W_per_m_K": 4.6, "isotopically_pure_conductivity_W_per_m_K": 4.6, "conductivity_in_100_nm_grains_W_per_m_K": 3.6, "frequency_below_which_heat_is_carried_in_100_nm_grains_cm-1": {"50%": 86, "90%": 205}, "percent_of_heat_by_the_lowest_three_branches_in_100_nm_grains": 55, "lattice_thermal_diffusivity_mm2_per_s": 1.4, "isochoric_heat_capacity_MJ_per_m3_K": 3.22, "heat_carriers": {"median_free_path_nm": 28, "median_speed_km_per_s": 3.4, "median_lifetime_ps": 7.3, "percent_of_heat_capacity_that_carries_half_the_heat": 0.5}, "frequency_below_which_heat_is_carried_cm-1": {"50%": 59, "90%": 163}, "percent_of_heat_by_frequency_cm-1": {"0 to 50": 31, "50 to 100": 43, "100 to 150": 14, "150 to 200": 4, "200 to 250": 2, "250 to 300": 2, "over 300": 4}, "percent_of_heat_by_branch": {"1": 21, "2": 22, "3": 23, "4": 3, "5": 4, "6": 2, "7 to 240": 25}, "modes_that_carry_the_most_heat": [{"branch": 3, "at": "q = (1/5, 1/5, 0)", "equivalent_wavevectors": 12, "frequency_cm-1": 51, "speed_km_per_s": 6.6, "lifetime_ps": 13, "percent_of_heat": 12.2}, {"branch": 2, "at": "q = (1/5, 1/5, 0)", "equivalent_wavevectors": 12, "frequency_cm-1": 30, "speed_km_per_s": 3.9, "lifetime_ps": 27, "percent_of_heat": 9.3}, {"branch": 1, "at": "q = (1/5, 1/5, 0)", "equivalent_wavevectors": 12, "frequency_cm-1": 26, "speed_km_per_s": 3.4, "lifetime_ps": 30, "percent_of_heat": 7.8}, {"branch": 3, "at": "q = (2/5, 1/5, 1/5)", "equivalent_wavevectors": 24, "frequency_cm-1": 86, "speed_km_per_s": 5.9, "lifetime_ps": 4.8, "percent_of_heat": 5.6}, {"branch": 1, "at": "q = (2/5, 1/5, 1/5)", "equivalent_wavevectors": 24, "frequency_cm-1": 47, "speed_km_per_s": 3.6, "lifetime_ps": 12, "percent_of_heat": 5.4}, {"branch": 2, "at": "q = (2/5, 1/5, 1/5)", "equivalent_wavevectors": 24, "frequency_cm-1": 49, "speed_km_per_s": 3.7, "lifetime_ps": 11, "percent_of_heat": 5.0}, {"branch": 1, "at": "q = (3/5, 1/5, 0)", "equivalent_wavevectors": 24, "frequency_cm-1": 58, "speed_km_per_s": 3.4, "lifetime_ps": 8.5, "percent_of_heat": 2.8}, {"branch": 2, "at": "q = (3/5, 1/5, 0)", "equivalent_wavevectors": 24, "frequency_cm-1": 60, "speed_km_per_s": 3.5, "lifetime_ps": 7.3, "percent_of_heat": 2.6}], "heat_capacity_weighted_anharmonic_linewidth_percent_of_frequency": 2.4, "cubic_forces_at_classical_thermal_displacements_percent_of_harmonic": 22, "four_phonon_percent_of_heat_carrying_phonons_scattering": 6, "tunnelling_percent_of_conductivity": 26}, "structure": {"cell": {"a": 12.36}, "sites": [["Ca", "24c", 0.125, 0, 0.25], ["Rh", "16a", 0, 0, 0], ["Ge", "24d", 0.375, 0, 0.25], ["O", "96h", 0.0338, 0.0532, 0.6536]], "relaxed_in": "r²SCAN", "starting_structure": "a calculated one from the Materials Project"}, "ground_state": {"method": "r²SCAN", "program": "dft", "energy_above_hull_meV_per_atom": 0, "magnetic_order": "none"}, "notes_on_the_results": {"notes": ["The isotopes' scattering is by Tamura's formula, with each atom's density of modes from our own sum over 4,166 wavevectors, in place of phono3py's widths.", "The conductivity may not be converged, since the mesh of phonons has only 125 wavevectors.", "The conductivity would be 5% higher without four-phonon scattering, and 1% higher in the relaxation-time approximation.", "Our own correction for the longest sound waves, which phono3py's mesh samples poorly, gives 12% of the conductivity.", "The grains' walls are taken to scatter every phonon. The conductivity in grains includes 1.2 W/(m K) of tunnelling, which was calculated again with the walls' scattering added to the modes' widths.", "Tunnelling isn't calculated again for the mean values without four-phonon scattering and with one isotope of each element, but is held at 1.2 W/(m K).", "By the fitted force constants, the lowest optical mode at Γ is 107 cm⁻¹, with 29% of its kinetic energy on Ge, 27% on Rh, 26% on O and 18% on Ca; and the lowest mode of the waves that double the cell, at N, is 64 cm⁻¹, moving the atoms mostly across the wavevector, with 31% of its kinetic energy on Ge, 26% on Rh, 26% on O and 17% on Ca. A mode can be low because its atoms are heavy, so these shares needn't show which atom is held most loosely.", "A separate calculation of its harmonic spectrum, by frozen waves, found no imaginary mode at its own wavevectors."]}, "run_times": {"this_property": ["Drawing of randomly displaced supercells: 5 s on 4 vCPUs (AMD EPYC).", "r²SCAN single point, 22 runs: from 29 s (320 atoms, 1 k-point) to 1.9 min (400 atoms, 2 k-points) on 16 vCPUs, summing to 23 min.", "r²SCAN DFPT permittivity and Born charges with their ground state (80 atoms, 3×3×3 k-mesh, further k-points of its own for the field's response): 1.7 min on 16 vCPUs (Intel Xeon).", "phono3py and FourPhonon, phonon Boltzmann transport with three-phonon scattering and randomly sampled four-phonon processes, after a fit of force constants to given forces (80 atoms, 125 three-phonon q-points): 9.4 min on 60 vCPUs (AMD EPYC).", "Together these used 16 vCPU-hours."]}}